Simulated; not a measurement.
{"formula": "ZrNbB4", "space_group": "P6/mmm", "property": "plasma frequency and Fermi velocity", "method": {"name": "r²SCAN", "program": "The DFT code and BoltzTraP2 26.3.1", "known_error": "In our tests on 28 metals, its plasma frequencies missed the measured ones by 13% in the median and were mostly too high, most of all in the magnets Fe and FeSn, at 1.7 and 2.6 times the measured."}, "notes": ["BoltzTraP2 interpolated the bands from 288 irreducible k-points. The sums over the Fermi surface are at 300 K, without spin–orbit coupling. The plasma frequency is Drude's, unscreened. All electrons are taken to have one mean free path λ, which isn't calculated. Correlations that make electrons heavier are left out."], "values": {"plasma_frequency_eV": 6.99, "rms_fermi_velocity_1e5_m_per_s": 8.98, "resistivity_times_mean_free_path_1e-16_ohm_m2": 9.25, "lowest_plasma_frequency_eV": 6.57, "highest_plasma_frequency_eV": 7.19, "resistivity_times_mean_free_path_along_best_axis_1e-16_ohm_m2": 8.7, "resistivity_times_mean_free_path_along_worst_axis_1e-16_ohm_m2": 10.6}, "structure": {"cell": {"a": 3.133, "c": 6.862}, "sites": [["Zr", "1a", 0, 0, 0], ["Nb", "1b", 0, 0, 0.5], ["B", "4h", "1/3", "2/3", 0.2584]], "relaxed_in": "r²SCAN", "starting_structure": "a calculated one from the Materials Project"}, "ground_state": {"method": "r²SCAN", "program": "dft", "energy_above_hull_meV_per_atom": 0, "magnetic_order": "none"}, "notes_on_the_results": {"notes": ["The plasma frequency is 7.19 eV in the ab plane and 6.57 along c, with a root mean square of 6.99.", "The resistivity times λ is 8.70 × 10⁻¹⁶ Ω m² in the ab plane and 10.6 along c, with a harmonic mean of 9.25."]}, "run_times": {"this_property": ["r²SCAN single point with band energies, 3 runs (6 atoms, 1,014 k-points): from 8 s (bands at 108 k-points) to 11 s (bands at 288 k-points) on 4 vCPUs (AMD EPYC), summing to 28 s.", "BoltzTraP2, band interpolation and Boltzmann transport, 2 runs (6 atoms): 7 s (3 bands, 108 irreducible k-points) and 10 s (4 bands, 288 irreducible k-points) on 4 vCPUs (Intel Xeon).", "Together these used 3.0 vCPU-minutes."]}}